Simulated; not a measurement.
{"formula": "Ca2RhAuN", "space_group": "P4/mmm", "property": "orbital make-up of the electronic states", "method": {"name": "r²SCAN, with Löwdin's projections of the states", "program": "our DFT code", "known_error": "In our tests on 61 crystals, our DFT code and VASP agreed within 0.05 eV on a centre and 1 point on a share nine times in ten, but another choice of orbitals often changes a share by 10 to 60% of itself, and typically moves a centre by 0.1 eV, or by 0.3 for an early metal's d and 0.7 for a metal's p."}, "notes": ["Our DFT code projects the states on free atoms' orbitals, made orthogonal by Löwdin's method, and our own script averages over energy, so counts and shares are approximate.", "A shell's centre is the mean energy of the middle 80% of its filled states, over all its element's atoms, and its marks are the means around their 10% and 90% points. Its count includes its share of the bonds, so a formally empty shell has one too.", "What a shell has below the lowest energy that is counted, as in the 2s bands of N, O and F, is left out, so its count can be short.", "Energies are from the Fermi level, and states are counted down to −12 eV. A shell may have gaps between its marks, so its centre is a mean and needn't be a level. Weight in a distant band can pull a mark far out, and the centre too.", "Densities of states are of both spins, and are converged to about 5%, except beside narrow peaks and in dips. Those at the Fermi level are averaged over about 0.1 eV, so beside a steep edge they take in its tail.", "The rest of the states lies in shells that aren't named, such as most elements' outer s, or in no orbital, as between the atoms. Most metals' empty p shells aren't projected on, so their neighbours' counts and shares take in part of that weight.", "The empty d shell of Ca is projected on for the shares, and not for the counts.", "The d shell of Ca is wide enough to take in part of the neighbours' states, so its weight at the Fermi level can be too high.", "These states are calculated without spin–orbit coupling, which would split Au 5d."], "structure": {"cell": {"a": 5.003, "c": 3.776}, "sites": [["Ca", "2e", 0, 0.5, 0.5], ["Rh", "1a", 0, 0, 0], ["Au", "1c", 0.5, 0.5, 0], ["N", "1b", 0, 0, 0.5]], "relaxed_in": "r²SCAN", "starting_structure": "a calculated one from the Open Quantum Materials Database"}, "values": {"filled_shells": {"Rh 4d": {"electrons_per_atom": 8.1, "centre_eV": -2.72, "lower_mark_eV": -5.7, "upper_mark_eV": -1.2}, "Au 5d": {"electrons_per_atom": 9.9, "centre_eV": -4.53, "lower_mark_eV": -4.8, "upper_mark_eV": -4.1}, "N 2p": {"electrons_per_atom": 4.3, "centre_eV": -4.52, "lower_mark_eV": -6.6, "upper_mark_eV": -1.5}}, "states_at_the_fermi_level_per_eV_per_atom": 0.35, "mean_states_per_eV_per_atom_in_ranges_from_the_fermi_level": {"−1.5 to 0 eV": 0.39, "−0.3 to 0 eV": 0.36, "0 to 0.3 eV": 0.36, "0 to 1.5 eV": 0.47}, "shares_at_the_fermi_level_percent": {"Ca 3d": 30, "Rh 4d": 26, "N 2p": 16, "Au 5d": 2, "the rest": 26}, "states_at_the_fermi_level_per_eV_per_atom_of_its_element": {"Ca 3d": 0.26, "Rh 4d": 0.46, "Au 5d": 0.031, "N 2p": 0.27}}, "ground_state": {"method": "r²SCAN", "program": "our DFT code", "energy_above_hull_meV_per_atom": 0, "magnetic_order": "none"}, "notes_on_the_results": {"notes": ["Within 1.5 eV of the Fermi level the density of states, per eV and atom and averaged over about 0.1 eV, is highest (0.63) at +1.15 eV. Within 1.5 eV of the Fermi level it is lowest (0.26) at −0.75 eV."]}, "run_times": {"this_property": ["Our DFT code, r²SCAN single point with density of states, 2 runs (5 atoms, 490 k-points, 2,873-point k-mesh for the density of states): 21 to 25 s each on 4 vCPUs (AMD EPYC).", "Of these, the runs added for the analysis of the shells (methods run: r²SCAN) used 84 vCPU-seconds.", "Of these, the runs added for the analysis of the Fermi level (methods run: r²SCAN) used 1.7 vCPU-minutes.", "A calculation may also rest on runs that weren't added for it."]}}